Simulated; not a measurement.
{"formula": "CaTi4Se8", "space_group": "R-3m", "property": "magnetic ground state among collinear orders", "method": {"name": "r²SCAN", "program": "dft", "known_error": "On metals with no moment on V to Ni or in an f shell in our tests, it told rightly whether a magnet has a net moment or is an antiferromagnet in 4 of 7, gave moments to 7 of 18 that have no magnetic order, and made weak magnets' moments several times too large. Its competing phases and elements may have used any of our builds. Put on one zero, their energies agreed within 0.13 meV per atom in nine of ten, but about one magnetic run in fifty ended in another state."}, "notes": ["The moments are spins alone, and a site's is that within a sphere whose radius is about 0.4 of its atom's shortest bond.", "A label such as Ti1 counts that element's sites, in the structure's order.", "Without a U, r²SCAN can turn an insulating sulfide or selenide with moments into a metal, as r²SCAN did GaV₄S₈ in our tests, though most such metals had no gap in HSE06 either."], "caution": "Some of these results are doubtful; see the notes after them.", "structure": {"cell": {"a": 7.239, "c": 20.913}, "sites": [["Ca", "3a", 0, 0, 0], ["Ti", "3b", 0, 0, 0.5], ["Ti", "9d", 0.5, 0, 0.5], ["Se", "6c", 0, 0, 0.238], ["Se", "18h", 0.1644, 0.8356, 0.5727]], "relaxed_in": "r²SCAN", "starting_structure": "a calculated one from the Alexandria database"}, "values": {"magnetic_order": "antiferromagnetic", "kind_of_order_is_decided_in_this_method": false, "net_moment_μB_per_formula_unit": 0.0, "site_moments_μB": {"Ti1": [0.57, -0.57], "Ti2": [0.39, -0.39], "Se1": [0.04, -0.04]}, "list_of_orders": [{"order": "parallel spins", "energy_meV_per_magnetic_atom": 0}, {"order": "the ground state's order (spins opposed in none of the Ti1–Ti2 pairs at 6.27 Å and all at 7.28 Å)", "energy_meV_per_magnetic_atom": 0.4}, {"order": "another order (0.4 μB on only 1/4 of the Ti)", "energy_meV_per_magnetic_atom": 4.1}, {"order": "parallel spins (0.4 μB on only 1/4 of the Ti)", "energy_meV_per_magnetic_atom": 4.2}]}, "ground_state": {"method": "r²SCAN", "program": "dft", "energy_above_hull_meV_per_atom": 11}, "notes_on_the_results": {"notes": ["By their coarse meshes of k-points, the list's energies can be several meV off.", "The magnetic order is undecided, since the lowest states are too close to rank with confidence. One of them has a net moment of 1.9 μB per formula unit, and the values are for another. Spins are parallel out to 7.24 Å, and opposed in all of the Ti1–Ti2 pairs at 7.28 Å and in all of the Ti2–Ti2 pairs at 7.28 Å. The spins form alternating (001) layers, 7.0 Å apart. DFT often gives a metal weak moments that the real one lacks, so this one's may not be real.", "This is the lowest state found from nine collinear starts. The list's distances and energies, per Ti, are from rougher runs with fewer k-points, on the structure relaxed from parallel spins. With the full k-points, and relaxed only where that promised a gain, this state lies 0.3 meV per Ti below parallel spins. Relaxing this order promised next to no gain, so its structure is the one to which the parallel start relaxed. The list leaves out further states, from +8.6 up."]}}